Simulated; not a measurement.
{"formula": "Er(SeO3)F", "space_group": "P2_1/c", "property": "orbital make-up of the electronic states", "method": {"name": "r²SCAN, with Löwdin's projections of the states", "program": "our DFT code", "known_error": "In our tests on 61 crystals, our DFT code and VASP agreed within 0.05 eV on a centre and 1 point on a share nine times in ten, but another choice of orbitals often changes a share by 10 to 60% of itself, and typically moves a centre by 0.1 eV, or by 0.3 for an early metal's d and 0.7 for a metal's p."}, "notes": ["Our DFT code projects the states on free atoms' orbitals, made orthogonal by Löwdin's method, and our own script averages over energy, so counts and shares are approximate.", "A shell's centre is the mean energy of the middle 80% of its filled states, over all its element's atoms, and its marks are the means around their 10% and 90% points. Its count includes its share of the bonds, so a formally empty shell has one too.", "What a shell has below the lowest energy that is counted, as in the 2s bands of N, O and F, is left out, so its count can be short.", "Energies are from the valence-band top, and states are counted down to −12 eV. A shell may have gaps between its marks, so its centre is a mean and needn't be a level. Weight in a distant band can pull a mark far out, and the centre too.", "The shares of the highest filled and the lowest empty state are means over any states that are degenerate with them. Those within 0.3 eV can differ, since a flatter band nearby can outweigh that state.", "The rest of the states lies in shells that aren't named, such as most elements' outer s, or in no orbital, as between the atoms. Most metals' empty p shells aren't projected on, so their neighbours' counts and shares take in part of that weight.", "The d shell of Er is wide enough to take in part of the neighbours' states, so its weight in the filled states can be too high.", "These states are calculated without spin–orbit coupling, which would split Se 4p.", "The remaining notes are on the crystal's structure and ground state.", "Er is calculated as trivalent, with its 4f electrons held in the core, so their moment and levels are left out. Its PAW file is pslibrary's, regenerated with an added f projector that was set by agreement with VASP.", "The gap in r²SCAN is usually too narrow, but the 4f levels that are left out, above all Pr's and Tb's, can really lie inside a wide gap, and make the real one narrower still."], "values": {"filled_shells": {"Er 5d": {"electrons_per_atom": 1.1, "centre_eV": -3.65, "lower_mark_eV": -6.3, "upper_mark_eV": -1.3}, "Se 4p": {"electrons_per_atom": 2.1, "centre_eV": -4.71, "lower_mark_eV": -6.0, "upper_mark_eV": -1.0}, "O 2p": {"electrons_per_atom": 4.9, "centre_eV": -2.61, "lower_mark_eV": -5.9, "upper_mark_eV": -0.7}, "F 2p": {"electrons_per_atom": 5.6, "centre_eV": -3.47, "lower_mark_eV": -4.7, "upper_mark_eV": -2.1}}, "shares_within_0.3_eV_of_the_valence_band_top_percent": {"O 2p": 67, "Se 4p": 14, "Er 5d": 2, "F 2p": 2, "the rest": 15}, "shares_within_0.3_eV_of_the_conduction_band_bottom_percent": {"Se 4p": 52, "O 2p": 19, "Er 5d": 12, "F 2p": 1, "the rest": 16}, "shares_of_the_highest_filled_state_percent": {"O 2p": 65, "Se 4p": 14, "Er 5d": 3, "F 2p": 3, "the rest": 16}, "shares_of_the_lowest_empty_state_percent": {"Se 4p": 53, "O 2p": 16, "Er 5d": 14, "F 2p": 1, "the rest": 17}}, "structure": {"cell": {"a": 6.526, "b": 6.854, "c": 7.105, "beta": 98.58}, "sites": [["Er", "4e", 0.1377, 0.1413, 0.3245], ["Se", "4e", 0.3532, 0.6188, 0.2899], ["O", "4e", 0.1749, 0.0315, 0.6486], ["O", "4e", 0.1778, 0.6932, 0.7799], ["O", "4e", 0.4836, 0.1851, 0.361], ["F", "4e", 0.1636, 0.1179, 0.0252]], "relaxed_in": "r²SCAN", "starting_structure": "a calculated one from the Materials Project"}, "ground_state": {"method": "r²SCAN", "program": "our DFT code", "energy_above_hull_meV_per_atom": 0, "magnetic_order_without_4f_moments": "none"}, "run_times": {"this_property": ["Our DFT code, r²SCAN single point with density of states (24 atoms, 4×4×4 k-mesh, 576-point k-mesh for the density of states): 67 s on 16 vCPUs (AMD EPYC)."]}}